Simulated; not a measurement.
{"formula": "CdAlSbSe", "space_group": "R3m", "property": "Seebeck coefficient against doping and temperature", "of": {"carriers": "electrons"}, "method": {"name": "Boltzmann equation at a constant relaxation time, on HSE06's bands with spin–orbit coupling, as our own script fitted them to its levels and r²SCAN's", "program": "The DFT code and BoltzTraP2 26.3.1", "known_error": "In our tests on 16 doped crystals with gaps under 1 eV in r²SCAN, it missed 66 measured coefficients by 20 μV/K in the median, and nine in ten by under 70."}, "notes": ["BoltzTraP2 interpolated the bands from 133 k-points that symmetry leaves distinct, and misses further points near the edges by about 1 meV.", "Each mass is that of one parabolic band with as many electrons and the same conductivity or Seebeck coefficient.", "The values without an axis are for grains of all orientations side by side.", "While one sign of carrier conducts, the coefficient depends on how the relaxation time changes with energy, and not on its length. The second set of values has scattering in proportion to the density of states, which in doped crystals missed measurements by more, nearly always falling short, and sometimes had the wrong sign.", "The highest power factor is sought among the dopings of 10¹⁷ to 10²¹ per cm³ that give the coefficient the carriers' own sign, and leave the Fermi level within 0.5 eV of the gap.", "Doping only moves the Fermi level in the static crystal's bands, which is crude at 10²¹ per cm³. Phonon drag and polarons are left out, and whether the crystal can be so doped or so heated isn't calculated.", "The remaining notes are on the crystal's structure and ground state.", "Without spin–orbit coupling, a narrow gap in r²SCAN+rVV10 of a compound of Sb, Te, Hg or Tl can be too wide as well as too narrow.", "With spin–orbit coupling a gap in r²SCAN+rVV10 is usually too narrow, so it needn't be nearer the real one than the gap without."], "caution": "Some of these results are doubtful; see the notes after them.", "structure": {"cell": {"a": 4.331, "c": 21.153}, "sites": [["Cd", "3a", 0, 0, 0], ["Al", "3a", 0, 0, 0.4951], ["Sb", "3a", 0, 0, 0.8693], ["Se", "3a", 0, 0, 0.3805]], "relaxed_in": "r²SCAN+rVV10", "starting_structure": "a calculated one, made by putting other elements into a structure from the Materials Project or the Crystallography Open Database and relaxing it with the learned potential PET-OMat"}, "values": {"net_doping_per_cm3": [1e+18, 1e+19, 1e+20, 1e+21], "seebeck_coefficient_microvolt_per_K": {"300 K": [-240, -87, -24, null], "600 K": [-332, -153, -48, null], "900 K": [-389, -203, -72, null]}, "seebeck_coefficient_with_scattering_by_density_of_states_microvolt_per_K": {"300 K": [-189, -51, -7, null], "600 K": [-274, -102, -14, null], "900 K": [-326, -143, -24, null]}, "seebeck_coefficient_by_axis_microvolt_per_K": {"a": {"300 K": [-240, -87, -25, null], "600 K": [-332, -153, -50, null], "900 K": [-389, -203, -74, null]}, "c": {"300 K": [-241, -87, -23, null], "600 K": [-332, -153, -47, null], "900 K": [-389, -202, -70, null]}}, "conductivity_over_relaxation_time_1e18_per_ohm_m_s": {"300 K": [0.2, 1.8, 13, null], "600 K": [0.18, 1.7, 12, null], "900 K": [0.17, 1.6, 12, null]}, "conductivity_over_relaxation_time_by_axis_1e18_per_ohm_m_s": {"a": {"300 K": [0.17, 1.6, 11, null], "600 K": [0.16, 1.5, 11, null], "900 K": [0.15, 1.4, 11, null]}, "c": {"300 K": [0.25, 2.3, 16, null], "600 K": [0.23, 2.1, 15, null], "900 K": [0.21, 2.0, 15, null]}}, "undoped_seebeck_coefficient_microvolt_per_K": {"600 K": -369, "900 K": -286}, "undoped_seebeck_coefficient_with_scattering_by_density_of_states_microvolt_per_K": {"600 K": -804, "900 K": -571}, "undoped_seebeck_coefficient_by_axis_microvolt_per_K": {"a": {"600 K": -125, "900 K": -114}, "c": {"600 K": -918, "900 K": -654}}, "undoped_conductivity_over_relaxation_time_1e18_per_ohm_m_s": {"600 K": 8.3e-05, "900 K": 0.0047}, "undoped_conductivity_over_relaxation_time_by_axis_1e18_per_ohm_m_s": {"a": {"600 K": 8.6e-05, "900 K": 0.0049}, "c": {"600 K": 7.7e-05, "900 K": 0.0045}}, "undoped_carriers_of_each_sign_per_cm3": {"600 K": 320000000000000.0, "900 K": 2.1e+16}, "fermi_level_above_the_conduction_band_bottom_eV": {"300 K": [0.0, 0.11, 0.44, null], "600 K": [-0.07, 0.09, 0.43, null], "900 K": [-0.15, 0.05, 0.42, null]}, "conductivity_mass_in_electron_masses": {"300 K": [0.14, 0.16, 0.22, null], "600 K": [0.16, 0.17, 0.23, null], "900 K": [0.17, 0.18, 0.23, null]}, "seebeck_mass_in_electron_masses": {"300 K": [0.14, 0.14, 0.17, null], "600 K": [0.14, 0.15, 0.18, null], "900 K": [0.15, 0.15, 0.18, null]}, "highest_power_factor_over_relaxation_time_1e10_W_per_m_K2_s": {"300 K": 1.5, "600 K": 4.0, "900 K": 7.3}, "doping_at_that_power_factor_per_cm3": {"300 K": 4e+18, "600 K": 1e+19, "900 K": 3e+19}, "seebeck_coefficient_at_that_power_factor_microvolt_per_K": {"300 K": -134, "600 K": -134, "900 K": -133}, "gap_of_these_bands_eV": 1.06}, "ground_state": {"method": "r²SCAN+rVV10", "program": "dft", "energy_above_hull_meV_per_atom": 0, "magnetic_order": "none"}, "notes_on_the_results": {"notes": ["The bands are r²SCAN's, corrected by a fit to HSE06's own levels at 56 k-points. Near the edges the fit misses a point that is left out of it by about 1 meV, on average.", "The bands have a gap of 1.06 eV, against a gap of 0.74 eV in r²SCAN with spin–orbit coupling.", "Within 0.3 eV of their bottom, the conduction bands have minima at Γ (one valley).", "The undoped values hang on the gap, and the coefficient above all on the assumption that electrons and holes have the same relaxation time. At 600 and 900 K they hold only for a perfect crystal, since a real one's defects can outnumber so few carriers. At 600 K the coefficient can be tens of μV/K off, since the sums count no state over 18 kT from the Fermi level. At 300 K the gap is too wide for the sums to give them.", "A null Seebeck coefficient at one doping is where the Fermi level would lie over 0.5 eV beyond the gap, which wasn't calculated."]}, "run_times": {"this_property": ["r²SCAN single point, 2 runs (4 atoms): 7 s (108 k-points) and 8 s (392 k-points) on 4 vCPUs (AMD EPYC).", "r²SCAN single point with band energies, 4 runs (4 atoms, 196 k-points): from 14 s (bands at 12 k-points) to 16 s (bands at 150 k-points) on 4 vCPUs, summing to 59 s.", "r²SCAN+SOC single point with band energies, 4 runs (4 atoms, 196 k-points): from 24 s (bands at 11 k-points) to 71 s (bands at 46 k-points) on 4 vCPUs, summing to 2.8 min.", "r²SCAN+SOC single point with band energies (4 atoms, 196 k-points, bands at 56 k-points): 12 s on 16 vCPUs (AMD EPYC).", "Gaussian-process model of a hybrid's correction to the bands, 3 runs: 1 to 2 s each on 4 vCPUs (Intel Xeon), summing to 4 s.", "HSE06+SOC single point with band energies, 2 runs (4 atoms, 64 k-points, light settings): 88 s (bands at 26 k-points) and 2.9 min (bands at 20 k-points) on 16 vCPUs.", "BoltzTraP2, band interpolation and Boltzmann transport (4 atoms, 10 bands, 133 irreducible k-points): 14 s on 4 vCPUs (Intel Xeon).", "BoltzTraP2, band interpolation and search for valleys (4 atoms, 10 bands, 133 irreducible k-points): 13 s on 4 vCPUs (Intel Xeon).", "Together these used 91 vCPU-minutes."]}}